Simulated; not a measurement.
{"formula": "BaCu2Se2", "space_group": "P-3m1", "property": "band gap", "method": {"name": "HSE06, without phonons or spin–orbit coupling, but for the values that name the coupling", "program": "dft", "known_error": "In our tests on 80 compounds of Cu or Ag, HSE06 missed the measured gap by 0.35 eV on average, and was usually too narrow."}, "values": {"band_gap_eV": 1.61, "gap_type": "direct", "valence_top_at": "Γ", "conduction_bottom_at": "Γ", "least_direct_gap_eV": 1.61, "band_gap_with_spin_orbit_eV": 1.57}, "measured": ["Measured on Ba(CuSe)2 (Pnma): band gap 1.63 eV (diffuse reflectance).", "Measured on Ba(CuSe)2 (Pnma): band gap 1.8 eV (powder, 295 K, diffuse reflectance).", "Measured on BaCu2Se2 (Pnma): optical gap 1.8 eV (roughly, at room temperature, by optical transmission and diffuse reflectance, on a polycrystal)."], "structure": {"cell": {"a": 4.228, "c": 7.335}, "sites": [["Ba", "1a", 0, 0, 0], ["Cu", "2d", "1/3", "2/3", 0.3715], ["Se", "2d", "1/3", "2/3", 0.7135]], "relaxed_in": "r²SCAN", "starting_structure": "a calculated one from the Alexandria database"}, "ground_state": {"method": "r²SCAN", "program": "dft", "energy_above_hull_meV_per_atom": 88, "band_gap_eV": 0.93, "magnetic_order": "none"}, "notes_on_the_results": {"notes": ["The gap with spin–orbit coupling is HSE06's, less the 0.04 eV that the coupling takes from the gap in r²SCAN on this structure.", "The remaining notes are on the crystal's structure and ground state.", "Another structure of this formula, a measured one (COD 1521194) in space group Pnma, lies 87 meV per atom below the crystal."]}, "run_times": {"this_property": ["HSE06 single point with band energies (5 atoms, 196 k-points, bands at 2 k-points): 32 s on 16 vCPUs (Intel Xeon).", "r²SCAN+SOC single point with band energies (5 atoms, 196 k-points, with a search for the band edges over many further k-points): 10 s on 16 vCPUs (Intel Xeon).", "Together these used 11 vCPU-minutes.", "Of these, the runs added for a study of the band edges with spin–orbit coupling (methods run: r²SCAN+SOC) used 2.7 vCPU-minutes.", "A calculation may also rest on runs that weren't added for it."]}}